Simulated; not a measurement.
{"material": "amorphous In₆₅Al₃₅ oxide", "family": "amorphous oxide semiconductors", "design": {"base": "In", "second": "Al", "second_percent": 35, "third": null, "third_percent": 0, "fourth": null, "fourth_percent": 0}, "nominal_atomic_percent": {"Al": 14.0, "In": 26.0, "O": 60.0}, "method": "One cell of this glass, which learned potentials quenched from the melt and DFT then relaxed. One cell's values scatter about the glass's. Springs kept the hot anions from pairing. So fast a quench leaves more disorder than a real glass has, and the composition may really crystallise or unmix. VASP then calculated the cells in r²SCAN+rVV10 at one k-point, without spin. A cell counts as relaxed if no force is over 0.15 eV/Å. A learned potential proposes how the ions follow a strain or a field, and directions in which it slides are pinned. That can leave one cell's modulus a fifth too high. The moduli are Voigt's averages, an upper bound. Neighbours are counted within 1.32 times the cation's usual distance to its three nearest anions, and their means are over the cations. The mean bond length averages each kind of bond's median. The formation energy is from the elements' crystals and molecules, whose runs had their own cutoff and k-meshes, with no correction. The electrons' responses are plain r²SCAN's. The spectrum is of independent electrons on a finer mesh, with the empty bands raised by HSE06's shift. Tauc's line is fitted where α is 30,000 to 200,000 per cm, and no gap is given where it ends well below the cells' lowest transitions. The index is at 633 nm, from ε∞ in a finite field, with that spectrum's dispersion.", "check_against_measurements": {"summary": "Against measurements on dense films and bulk glasses of oxides and oxynitrides, this method's mean error, and its root-mean-square error in a change, were: density 1% low and 5% (45 cases); Young's modulus 18% low and 21% (29 cases); index 1% high and 3% (34 cases); dielectric constant κ 3% low and 37% (76 cases); Tauc gap 13% low and 23% (31 cases, and 1 with no value). Over amorphous materials of all sorts, they were 1% high and 2% for 50 bond lengths, and 1% high and 13% for 53 coordination numbers. No formation energy or thermal conductivity was compared.", "properties": {"density": {"bar": "met", "least_change_taken_as_resolved": "12%"}, "Young's modulus": {"bar": "missed, with an error in a change of 21% (23% among films), against a bar of 11% and 64% for predicting no change", "least_change_taken_as_resolved": "26%"}, "refractive index": {"bar": "missed, with an error in a change of 4.1% among films, against a bar of 3.5% and 19% for predicting no change", "least_change_taken_as_resolved": "7%"}, "dielectric constant κ": {"bar": "missed, with an error in a change of 37% (45% among films), against a bar of 15% and 90% for predicting no change", "least_change_taken_as_resolved": "57%"}, "mean bond length": {"bar": "missed, with an error in a change of 2.7% among films, against a bar of 2% and 22% for predicting no change", "least_change_taken_as_resolved": "4%"}, "mean coordination number": {"bar": "missed, with an error in a change of 13% (15% among films), against a bar of 10% and 69% for predicting no change", "least_change_taken_as_resolved": "17%"}}}, "atoms_in_the_cell": {"Al": 14, "In": 26, "O": 60}, "density_g_per_cm3": 5.715, "youngs_modulus_gpa": 119.218, "mean_coordination": 5.175, "mean_bond_length_angstrom": 2.051, "formation_energy_ev_per_atom": -2.284, "bulk_modulus_gpa": 98.545, "shear_modulus_gpa": 45.91, "failures": [], "structure_from_the_learned_potential": {"cubic_cell_side_angstrom": 10.802, "positions_angstrom": {"Al": [[8.431, 4.33, 7.059], [4.515, 6.091, 10.261], [9.214, 4.716, 1.552], [0.925, 0.859, 3.924], [0.856, 5.728, 0.18], [7.967, 8.034, 1.077], [3.072, 8.114, 0.72], [3.537, 8.64, 8.593], [10.064, 1.618, 1.298], [5.736, 4.561, 5.199], [0.46, 8.724, 0.876], [1.624, 2.803, 10.358], [7.635, 5.262, 9.726], [0.755, 4.678, 8.069]], "In": [[9.573, 7.486, 8.999], [6.945, 1.736, 8.091], [3.988, 1.547, 4.608], [2.558, 9.128, 3.925], [5.987, 9.662, 9.576], [9.845, 9.521, 3.512], [0.517, 6.63, 3.557], [4.886, 2.294, 10.456], [1.793, 4.014, 4.905], [10.372, 1.85, 6.821], [6.462, 6.857, 7.479], [3.119, 6.868, 6.25], [8.22, 9.631, 6.686], [7.023, 0.5, 1.307], [5.231, 9.491, 5.748], [9.455, 3.348, 4.054], [0.925, 9.275, 6.693], [3.044, 0.967, 7.707], [6.554, 3.87, 2.166], [5.061, 7.261, 2.851], [3.619, 4.049, 7.731], [7.098, 1.261, 4.767], [3.24, 0.22, 1.367], [7.904, 6.656, 4.324], [10.178, 0.173, 9.555], [3.262, 4.534, 2.065]], "O": [[2.543, 0.397, 3.352], [8.553, 10.557, 4.804], [6.779, 9.302, 0.657], [6.025, 5.91, 9.409], [10.65, 0.611, 2.592], [10.711, 4.888, 4.562], [5.454, 0.085, 4.163], [1.63, 3.244, 8.667], [0.942, 8.564, 2.659], [9.482, 8.79, 1.561], [7.093, 7.408, 2.519], [7.488, 3.668, 8.427], [8.251, 4.873, 3.071], [4.706, 2.349, 8.35], [6.446, 0.916, 9.946], [5.674, 2.828, 5.124], [3.866, 8.908, 2.118], [4.983, 4.041, 0.794], [3.332, 5.326, 9.297], [8.866, 0.698, 0.453], [4.052, 10.292, 8.887], [5.075, 1.169, 1.478], [3.331, 10.5, 5.996], [4.235, 7.948, 4.635], [2.929, 1.721, 10.692], [8.309, 6.838, 10.605], [0.921, 0.451, 7.799], [9.991, 3.194, 2.011], [9.886, 8.616, 7.287], [4.721, 5.365, 6.409], [9.649, 7.624, 4.345], [0.564, 10.28, 4.916], [1.727, 4.241, 0.582], [2.939, 2.569, 6.224], [10.165, 3.913, 7.314], [1.91, 5.156, 6.773], [2.087, 8.084, 7.898], [6.956, 8.048, 5.73], [7.914, 4.307, 0.424], [0.254, 1.77, 10.648], [4.011, 6.428, 1.185], [8.494, 2.692, 5.833], [0.157, 5.734, 9.352], [8.377, 5.906, 8.11], [10.551, 9.035, 10.026], [1.55, 7.277, 0.436], [5.474, 5.177, 3.543], [2.965, 3.0, 3.438], [8.95, 0.745, 7.95], [1.578, 7.796, 5.232], [7.503, 2.066, 2.787], [7.352, 8.642, 8.446], [2.04, 9.655, 0.445], [4.19, 7.956, 10.083], [0.401, 2.231, 4.891], [6.511, 0.201, 6.752], [2.425, 5.693, 3.602], [10.476, 5.879, 1.497], [4.685, 8.045, 7.361], [7.341, 5.17, 5.803]]}}, "structure_relaxed_by_dft": {"cubic_cell_side_angstrom": 10.789, "positions_angstrom": {"Al": [[8.425, 4.31, 7.045], [4.518, 6.084, 10.256], [9.2, 4.726, 1.538], [0.908, 0.865, 3.91], [0.865, 5.722, 0.187], [7.967, 8.015, 1.072], [3.076, 8.116, 0.719], [3.52, 8.621, 8.585], [10.048, 1.631, 1.283], [5.721, 4.558, 5.182], [0.465, 8.713, 0.878], [1.639, 2.807, 10.355], [7.63, 5.226, 9.704], [0.751, 4.668, 8.061]], "In": [[9.55, 7.474, 8.986], [6.959, 1.712, 8.096], [3.96, 1.554, 4.593], [2.57, 9.133, 3.922], [5.969, 9.627, 9.56], [9.825, 9.514, 3.509], [0.517, 6.634, 3.57], [4.896, 2.307, 10.442], [1.769, 4.012, 4.901], [10.364, 1.825, 6.792], [6.448, 6.835, 7.466], [3.107, 6.853, 6.226], [8.219, 9.602, 6.672], [7.025, 0.489, 1.301], [5.212, 9.476, 5.755], [9.427, 3.338, 4.038], [0.941, 9.274, 6.687], [3.044, 0.972, 7.706], [6.542, 3.854, 2.167], [5.076, 7.28, 2.845], [3.616, 4.05, 7.725], [7.068, 1.253, 4.768], [3.254, 0.23, 1.365], [7.913, 6.643, 4.324], [10.2, 0.167, 9.538], [3.278, 4.557, 2.087]], "O": [[2.524, 0.405, 3.343], [8.503, 10.527, 4.782], [6.776, 9.28, 0.653], [6.021, 5.894, 9.398], [10.622, 0.614, 2.577], [10.672, 4.893, 4.558], [5.417, 0.081, 4.164], [1.648, 3.246, 8.663], [0.948, 8.565, 2.661], [9.478, 8.772, 1.564], [7.102, 7.404, 2.522], [7.484, 3.653, 8.424], [8.232, 4.875, 3.056], [4.709, 2.351, 8.335], [6.424, 0.89, 9.936], [5.648, 2.826, 5.088], [3.879, 8.922, 2.108], [4.982, 4.057, 0.786], [3.33, 5.346, 9.276], [8.857, 0.706, 0.428], [4.03, 10.278, 8.873], [5.085, 1.196, 1.493], [3.292, 10.467, 5.99], [4.236, 7.935, 4.629], [2.944, 1.717, 10.669], [8.303, 6.803, 10.603], [0.929, 0.454, 7.806], [9.982, 3.205, 1.998], [9.892, 8.598, 7.278], [4.718, 5.362, 6.403], [9.643, 7.63, 4.363], [0.516, 10.307, 4.936], [1.747, 4.243, 0.594], [2.927, 2.564, 6.216], [10.157, 3.885, 7.308], [1.899, 5.153, 6.763], [2.072, 8.052, 7.896], [6.943, 8.023, 5.719], [7.906, 4.279, 0.415], [0.264, 1.78, 10.632], [4.018, 6.437, 1.187], [8.473, 2.674, 5.83], [0.152, 5.711, 9.355], [8.37, 5.888, 8.089], [10.534, 9.012, 10.023], [1.562, 7.268, 0.445], [5.451, 5.178, 3.527], [2.942, 3.001, 3.417], [8.95, 0.721, 7.936], [1.573, 7.811, 5.226], [7.51, 2.06, 2.8], [7.357, 8.62, 8.436], [2.038, 9.655, 0.445], [4.201, 7.956, 10.075], [0.39, 2.243, 4.868], [6.495, 0.188, 6.748], [2.431, 5.7, 3.635], [10.473, 5.882, 1.504], [4.676, 8.034, 7.359], [7.332, 5.144, 5.787]]}}, "run_times": ["melt and quench on the learned potential PET-MAD-S 1.6 (with VASP's single points, to correct its pressure), 6 runs (100 atoms): 2,156 to 4,831 s each on 16 vCPUs (AMD EPYC, Intel Xeon).", "r²SCAN+rVV10 relaxation in VASP, 6 runs (100 atoms): 606 to 3,356 s each on 16 vCPUs (AMD EPYC).", "r²SCAN response to a field in VASP, 4 runs (100 atoms): 845 to 2,008 s each on 16 vCPUs (AMD EPYC, Intel Xeon).", "r²SCAN+rVV10 force constants in VASP, 4 runs (100 atoms): 677 to 1,223 s each on 16 vCPUs (AMD EPYC).", "r²SCAN+rVV10 elastic constants in VASP, 6 runs (100 atoms): 1,008 to 1,517 s each on 16 vCPUs (AMD EPYC, Intel Xeon).", "HSE06 levels in VASP, 4 runs (100 atoms): 142 to 297 s each on 16 vCPUs (AMD EPYC, Intel Xeon).", "r²SCAN optical spectrum in VASP, 4 runs (100 atoms): 1,042 to 1,911 s each on 16 vCPUs (AMD EPYC)."]}